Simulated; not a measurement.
{"formula": "Ti7TaC8", "space_group": "Fm-3m", "property": "Raman spectrum", "method": {"name": "harmonic modes at Γ, from force constants by perturbation theory in r²SCAN", "program": "The DFT code, with our own scripts for the modes and their symmetries", "known_error": "In our tests on 8 metals, half of 23 measured Raman lines were met within 2.1%, but three were 13 to 15% off."}, "notes": ["Only a few kinds of bond are examined in naming a mode's motion, so it may also stretch others.", "The lines' areas aren't calculated.", "The k-points can move a metal's low modes far: in our tests a denser mesh raised one by half in one metal, and made a large imaginary one real in another.", "The values leave out spin–orbit coupling."], "caution": "Some of these results are doubtful; see the notes after them.", "structure": {"cell": {"a": 8.693}, "sites": [["Ti", "4a", 0, 0, 0], ["Ti", "24d", 0, 0.25, 0.25], ["Ta", "4b", 0.5, 0.5, 0.5], ["C", "8c", 0.25, 0.25, 0.25], ["C", "24e", 0.2489, 0, 0]], "relaxed_in": "r²SCAN", "starting_structure": "an ordered model of a disordered alloy, made by putting other elements into a structure from the Materials Project or the Crystallography Open Database and relaxing it with the learned potential PET-OMat"}, "values": {"lines_allowed_by_symmetry": 4, "strongest_line_cm-1": null, "strongest_line_percent_of_area": null, "strongest_line_efficiency_1e-9_per_cm_per_sr": null, "total_efficiency_1e-9_per_cm_per_sr": null, "lines": [{"frequency_cm-1": 573, "symmetry": "T2g", "kinetic_energy_and_motion": "C 100%; stretches Ti–C"}, {"frequency_cm-1": 636, "symmetry": "Eg", "kinetic_energy_and_motion": "C 100%; stretches Ta–C and Ti–C"}, {"frequency_cm-1": 732, "symmetry": "T2g", "kinetic_energy_and_motion": "C 100%; stretches Ti–C"}, {"frequency_cm-1": 792, "symmetry": "A1g", "kinetic_energy_and_motion": "C 100%; stretches Ta–C and Ti–C"}], "optical_modes_by_where_symmetry_allows_them": {"Raman": "A1g + Eg + 2T2g", "infrared": "7T1u", "neither Raman nor infrared": "A2u + Eu + T1g + 3T2u"}}, "ground_state": {"method": "r²SCAN", "program": "dft", "energy_above_hull_meV_per_atom": 0, "magnetic_order": "none"}, "notes_on_the_results": {"notes": ["In r²SCAN the crystal has no gap, so any laser would be in resonance.", "A separate calculation of its harmonic spectrum, by frozen waves, found no imaginary mode at its own wavevectors."]}, "run_times": {"this_property": ["r²SCAN DFPT Γ-point phonons with their ground state (16 atoms, 8×8×8 k-mesh): 14 min on 16 vCPUs (AMD EPYC)."]}}